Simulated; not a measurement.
{"formula": "CuBS2", "space_group": "P2_1", "property": "infrared spectrum", "method": {"name": "r²SCAN, from the harmonic vibrations at Γ and the Born charges", "program": "dft", "known_error": "In our tests of r²SCAN on 200 measured infrared and Raman lines of 41 crystals, half of the frequencies were within 1.6% and nine in ten within 7%, soft ones worst, but no intensity was compared with a measurement."}, "notes": ["By symmetry, the optical modes are 11A + 10B, seen in both Raman and infrared spectra.", "Only a few kinds of bond are examined in naming a mode's motion, so it may also stretch others.", "The lines are at their harmonic, transverse frequencies. Stability away from Γ wasn't calculated. Intensities are areas, averaged over directions and for a mole of the formula as it's written. A relative one has the largest as 100. Brackets give the direction of the field that is absorbed. Only the main shares of the kinetic energy are given.", "The remaining notes are on the crystal's structure and ground state.", "r²SCAN puts Cu's and Ag's filled d levels too high, so such a compound's gap is typically 0.6 to 1.1 eV too narrow, and can close."], "caution": "The crystal's structure or ground state is in some doubt; see the notes after the results.", "structure": {"cell": {"a": 3.927, "b": 4.74, "c": 6.786, "beta": 91.99}, "sites": [["Cu", "2a", 0.2232, 0, 0.1465], ["B", "2a", 0.0788, 0.1446, 0.63], ["S", "2a", 0.1968, 0.3287, 0.3977], ["S", "2a", 0.2686, 0.2554, 0.8613]], "relaxed_in": "r²SCAN", "starting_structure": "a calculated one from the Alexandria database"}, "values": {"infrared_active_lines": 21, "strongest_line_cm-1": 839, "its_intensity_km_per_mol": 890, "total_intensity_km_per_mol": 1627, "highest_polar_longitudinal_frequency_cm-1": 902, "lines": [{"frequency_cm-1": 84, "symmetry": "A (∥ b)", "relative_intensity": 0, "raman_active": true, "kinetic_energy": "Cu 76%, S 19%"}, {"frequency_cm-1": 94, "symmetry": "A (∥ b)", "relative_intensity": 0, "raman_active": true, "kinetic_energy": "Cu 75%, S 22%"}, {"frequency_cm-1": 100, "symmetry": "B (⊥ b)", "relative_intensity": 0, "raman_active": true, "kinetic_energy": "Cu 52%, S 40%"}, {"frequency_cm-1": 128, "symmetry": "B (⊥ b)", "relative_intensity": 0, "raman_active": true, "kinetic_energy": "Cu 73%, S 24%"}, {"frequency_cm-1": 158, "symmetry": "A (∥ b)", "relative_intensity": 0, "raman_active": true, "kinetic_energy": "Cu 51%, S 34%"}, {"frequency_cm-1": 180, "symmetry": "B (⊥ b)", "relative_intensity": 0, "raman_active": true, "kinetic_energy": "Cu 50%, S 42%"}, {"frequency_cm-1": 184, "symmetry": "A (∥ b)", "relative_intensity": 0, "raman_active": true, "kinetic_energy": "S 85%"}, {"frequency_cm-1": 246, "symmetry": "A (∥ b)", "relative_intensity": 0, "raman_active": true, "kinetic_energy": "S 60%, B 28%"}, {"frequency_cm-1": 271, "symmetry": "B (⊥ b)", "relative_intensity": 0, "raman_active": true, "kinetic_energy": "S 89%"}, {"frequency_cm-1": 283, "symmetry": "B (⊥ b)", "relative_intensity": 0, "raman_active": true, "kinetic_energy": "S 73%, Cu 21%"}, {"frequency_cm-1": 291, "symmetry": "A (∥ b)", "relative_intensity": 2, "raman_active": true, "kinetic_energy": "S 67%, Cu 17%, B 15%"}, {"frequency_cm-1": 317, "symmetry": "A (∥ b)", "relative_intensity": 0, "raman_active": true, "kinetic_energy": "B 50%, S 48%"}, {"frequency_cm-1": 331, "symmetry": "A (∥ b)", "relative_intensity": 0, "raman_active": true, "kinetic_energy": "S 87%"}, {"frequency_cm-1": 344, "symmetry": "B (⊥ b)", "relative_intensity": 1, "raman_active": true, "kinetic_energy": "S 85%"}, {"frequency_cm-1": 397, "symmetry": "B (⊥ b)", "relative_intensity": 3, "raman_active": true, "kinetic_energy": "B 75%, S 23%"}, {"frequency_cm-1": 422, "symmetry": "A (∥ b)", "relative_intensity": 0, "raman_active": true, "kinetic_energy": "S 94%"}, {"frequency_cm-1": 458, "symmetry": "B (⊥ b)", "relative_intensity": 0, "raman_active": true, "kinetic_energy": "S 99%"}, {"frequency_cm-1": 712, "symmetry": "A (∥ b)", "relative_intensity": 47, "raman_active": true, "kinetic_energy": "B 78%, S 22%", "motion": "stretches B–S"}, {"frequency_cm-1": 798, "symmetry": "B (⊥ b)", "relative_intensity": 10, "raman_active": true, "kinetic_energy": "B 86%", "motion": "stretches B–S"}, {"frequency_cm-1": 839, "symmetry": "B (⊥ b)", "relative_intensity": 100, "raman_active": true, "kinetic_energy": "B 82%, S 18%", "motion": "stretches B–S"}, {"frequency_cm-1": 894, "symmetry": "A (∥ b)", "relative_intensity": 13, "raman_active": true, "kinetic_energy": "B 84%, S 16%", "motion": "stretches B–S"}]}, "ground_state": {"method": "r²SCAN", "program": "dft", "energy_above_hull_meV_per_atom": 68, "magnetic_order": "none"}, "notes_on_the_results": {"notes": ["The Born charges, as means over directions and each element's atoms, are 0.51 for Cu, 1.87 for B and −1.19 for S. A line's dipole needn't follow from the mean Born charges, since their principal values run from −0.03 to 0.91 for Cu, from 0.60 to 3.05 for B and from −2.44 to −0.46 for S.", "The remaining notes are on the crystal's structure and ground state.", "The crystal lies 68 meV per atom above another structure of this formula, one from the Materials Project in space group I-42d."]}, "run_times": {"this_property": ["r²SCAN DFPT Γ-point phonons, permittivity and Born charges with their ground state (8 atoms, 180 k-points, further k-points of its own for the field's response): 38 s on 16 vCPUs (AMD EPYC)."]}}